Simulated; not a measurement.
{"formula": "TiNbP", "space_group": "Pnma", "property": "electron–phonon coupling and superconductivity", "method": {"name": "Harmonic phonons and their coupling to the electrons by linear response in r²SCAN, without spin–orbit coupling, and then the isotropic Eliashberg equations, with an assumed μ* of 0.13, the conventional value (arXiv:cond-mat/9604124), which we take at the phonons' root mean square energy", "program": "dft", "known_error": "In our tests on 39 superconductors it gave 0.3 to 5.5 times the measured transition temperature, and typically 1.3 times, on 20 its λ was typically 1.5 times the value inferred from experiment, and a few metals that hardly superconduct, or don't, got transitions of up to 12 K."}, "notes": ["The mesh of phonons stands for a supercell 12 Å wide. The electrons' smearing of 0.4 eV, with which the phonons were calculated, can hide a weak charge-density wave. For the sums over the Fermi surface, the phonons and their coupling were interpolated onto a much denser mesh.", "A transition temperature of zero means that none was found down to 0.1 K."], "caution": "Some of these results are doubtful; see the notes after them.", "values": {"electron_phonon_coupling_lambda": 0.24, "lambda_by_the_element_that_moves": {"Ti": 0.07, "Nb": 0.12, "P": 0.06}, "three_lowest_branches_share_of_lambda_percent": 13, "most_strongly_coupled_share_of_the_zone_that_gives_half_of_lambda_percent": 38, "superconducting_temperature_K": 0.0, "superconducting_temperature_at_other_mu_star_K": {"0.10": 0, "0.16": 0}, "superconducting_temperature_anisotropic_K": 0.0, "sommerfeld_coefficient_with_phonon_enhancement_mJ_per_K2_per_mol_of_formula_units": 2.7, "states_of_both_spins_at_fermi_level_per_eV_per_atom": 0.31, "plasma_energy_eV": 2.8, "root_mean_square_fermi_speed_1e6_m_per_s": 0.38, "coupling_weighted_logarithmic_mean_phonon_energy_meV": 25, "coupling_weighted_root_mean_square_phonon_energy_meV": 30, "lambda_times_mean_square_phonon_energy_meV2": 210, "phonon_energy_below_which_half_of_lambda_lies_meV": 24, "highest_phonon_energy_meV": 57}, "structure": {"cell": {"a": 6.478, "b": 3.464, "c": 8.013}, "sites": [["Ti", "4c", 0.1425, 0.25, 0.0625], ["Nb", "4c", 0.0354, 0.25, 0.6736], ["P", "4c", 0.2594, 0.25, 0.3617]], "relaxed_in": "r²SCAN", "starting_structure": "a guess, made by putting other elements into another crystal's structure, and relaxing or resizing it with learned potentials"}, "ground_state": {"method": "r²SCAN", "program": "dft", "energy_above_hull_meV_per_atom": 0, "magnetic_order": "none"}, "notes_on_the_results": {"notes": ["The density of states is averaged over much less than 0.1 eV, and a mean over that range differs from it.", "With an eighth of the points on the mesh for the Fermi surface, λ comes out within 1%. The full mesh's density of states is within 3% of the converged one. The phonons' own mesh wasn't refined. At q = (0, 0, 0.5), q = (0, 0.5, 0.5), q = (0.5, 0, 0) and q = (0.5, 0.5, 0) in the reciprocal axes of the cell that is given, where a distortion would double the primitive cell, the phonons are merely interpolated, so an instability there could be missed.", "The remaining notes are on the crystal's structure and ground state.", "Learned potentials relaxed some other structures of this formula and put them higher, and DFT didn't calculate them, so one may still be lower."]}, "run_times": {"this_property": ["r²SCAN single point (12 atoms, 60 k-points): 11 s on 4 vCPUs (Intel Xeon).", "r²SCAN single point (12 atoms, 504 k-points): 21 s on 16 vCPUs (Intel Xeon).", "r²SCAN relaxation (12 atoms, 216 k-points, 3 steps): 12 s on 16 vCPUs (Intel Xeon).", "r²SCAN DFPT electron–phonon coupling with its ground state, Boltzmann resistivity and Eliashberg equations (12 atoms, 216 k-points, 8-point q-mesh, 4,096-point fine k- and q-mesh): 64 min on 60 vCPUs (Intel Xeon).", "Together these used 64 vCPU-hours."]}}